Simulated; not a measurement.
{"material": "amorphous Zn₀.₆Ho₀.₄O₁.₂ on monolayer MoSe₂", "family": "amorphous insulators on monolayer channels", "design": {"channel": "MoSe2", "host": "Zn", "guest": "Ho", "share": 0.4, "nitrogen": 0}, "what": "one periodic stack of amorphous Zn₀.₆Ho₀.₄O₁.₂ and monolayer MoSe₂, with two interfaces", "formula": "Ho26Mo12Zn39H8O82Se24", "method": "A stack is periodic, with one perfect trigonal prismatic sheet of 12 formula units between the two faces of a film of the insulator. The film was melted and quenched alone by the learned potential PET-MAD, with every mass set to 25 u, and four hydrogens on each face, which extra anions balance (two H₂O in an oxide). Restraints kept it within 21 Å, the anions apart, and each hydrogen on an anion near its face. That potential, with D3's dispersion, laid the sheet on the film and set the stack's height. Then r²SCAN+rVV10 relaxed its atoms for up to about eight steps at Γ, and r²SCAN at one other k-point lined up the sheet and the film's middle by the potentials at their atoms. The insulator's edges are medians over 6 cells of the glass alone, which PET-MAD quenched and r²SCAN relaxed. They are from PBE0 with 1/ε∞ of exact exchange, in one snapshot of PET-MAD's zero-point and 300 K vibrations. The sheet is cut from the 2H crystal, as r²SCAN+rVV10 relaxes that. Its edges are the free sheet's in HSE06, each moved as spin–orbit coupling moves r²SCAN's. The code is our DFT code, but for the crystal, the spin–orbit shifts and the glass's ε∞, which are VASP's.", "check_against_measurements": {"summary": "This method failed its check, against 20 barriers for holes by photoemission on MoS₂ and WS₂ of one or more layers. A change of insulator was 1.31 eV off (root mean square), where 0.5 was allowed and predicting no change gives 1.28. The values were 1.0 eV off, and the worst, one each of TiO₂ and ZnO, 2.5 eV. Three changes of channel on silica were 0.95 eV off, against 0.57. Six conduction edges by internal photoemission were from 0.4 eV too low to 1.4 eV too high. These figures are from before hydrogen was tethered to the anions in the melt. The channel's gap, which the barrier for electrons subtracts, is unchecked, as are the density, the permittivity and the bonds.", "properties": {}}, "known_limit": "Where our DFT code holds a lanthanide's 4f shell in the core, it uses pslibrary's PAW files with an added f projector. That projector was set by agreement with VASP, so a repeat in VASP isn't wholly independent.", "caveats": ["The barriers rest on the dipoles of the film's faces, which the potential and the assumed amount of hydrogen set, and the standard errors leave that out. The potential feels no long-range field, and nothing keeps a film unpolarised. So a stack's barriers are for the film's middle, between faces whose own can differ by 2 eV. An insulator that is grown on a sheet may meet it quite differently, and its screening of the sheet's gap isn't included.", "A stack has a gap if r²SCAN gives it over 0.3 eV at its one k-point. The others are averaged in, and the mean is unsound if they are the majority.", "The learned potential treated Ho as Y. DFT has Ho with its 4f shell in the core, so the edges leave out any 4f levels.", "By our own rule, a cell is partly crystallised if its cations' strongest Bragg peak is over half a perfect crystal's. Glassy ones have 0.15 to 0.4 of it, and some lie between.", "The hybrid's gaps of these glasses can miss those of real films by about 2 eV either way. Silica's is 9.9 eV against a measured 8.9 (Afanas'ev and Stesmans, 2000).", "The quick quench leaves defects in some films, such as molecules of water, or silicon with under four anions."], "this_stack": {"electron_barrier_ev": 1.25, "hole_barrier_ev": 1.1, "r2scan_gap_at_one_k_point_ev": 1.672}, "mean_of_all_stacks": {"electron_barrier_ev": 1.346, "hole_barrier_ev": 1.004, "percent_with_a_gap": 100.0}, "partly_crystallised": false, "strongest_bragg_peak_of_the_cations": 0.15, "closest_pair_across_without_hydrogen": {"atoms": "Se–O", "angstrom": 2.96}, "hydrogens_on_no_anion": 0, "oxygens_with_two_or_more_hydrogens": 0, "quench_ps": 15.9, "structure_from_learned_potential": {"lattice_angstrom": [[11.46, 0.0, 0.0], [-5.73, 9.924, 0.0], [0.0, 0.0, 26.147]], "sites_fractional": [["Mo", 0.1526, 0.6596, 0.0416], ["Se", 0.819, 0.3256, 0.9771], ["Se", 0.8175, 0.3248, 0.1026], ["Mo", 0.3178, 0.9917, 0.0421], ["Se", 0.9858, 0.6609, 0.9778], ["Se", 0.9837, 0.6569, 0.1039], ["Mo", 0.1517, 0.1584, 0.0432], ["Se", 0.8145, 0.8229, 0.9816], ["Se", 0.8186, 0.8257, 0.1066], ["Mo", 0.3174, 0.4932, 0.0434], ["Se", 0.9852, 0.1562, 0.9793], ["Se", 0.9843, 0.1608, 0.1061], ["Mo", 0.485, 0.8266, 0.0427], ["Se", 0.1532, 0.4931, 0.9785], ["Se", 0.149, 0.4922, 0.1057], ["Mo", 0.4858, 0.3264, 0.0424], ["Se", 0.1514, 0.9929, 0.9792], ["Se", 0.1517, 0.9916, 0.1061], ["Mo", 0.6498, 0.6575, 0.0439], ["Se", 0.3185, 0.3268, 0.9808], ["Se", 0.3192, 0.3266, 0.1061], ["Mo", 0.8171, 0.992, 0.0433], ["Se", 0.4843, 0.6589, 0.9807], ["Se", 0.4839, 0.6599, 0.1068], ["Mo", 0.6514, 0.158, 0.0406], ["Se", 0.3196, 0.8265, 0.9786], ["Se", 0.3173, 0.8255, 0.1056], ["Mo", 0.8176, 0.4916, 0.0405], ["Se", 0.4837, 0.1594, 0.9782], ["Se", 0.4856, 0.1589, 0.1043], ["Mo", 0.9853, 0.8263, 0.0425], ["Se", 0.65, 0.493, 0.9785], ["Se", 0.6534, 0.4912, 0.1056], ["Mo", 0.9854, 0.3258, 0.0411], ["Se", 0.6518, 0.9905, 0.9784], ["Se", 0.6511, 0.994, 0.1057], ["Zn", 0.1084, 0.9803, 0.4475], ["Zn", 0.8336, 0.2454, 0.483], ["Zn", 0.1262, 0.5094, 0.4961], ["Ho", 0.2615, 0.8113, 0.4625], ["O", 0.6335, 0.7889, 0.5535], ["Zn", 0.5439, 0.2418, 0.7555], ["Zn", 0.8279, 0.4656, 0.7693], ["O", 0.2287, 0.0656, 0.6028], ["O", 0.272, 0.971, 0.7127], ["O", 0.7513, 0.1962, 0.6007], ["O", 0.557, 0.2161, 0.6793], ["Zn", 0.2937, 0.527, 0.3963], ["Zn", 0.1348, 0.7703, 0.6898], ["O", 0.7289, 0.05, 0.4958], ["O", 0.03, 0.3137, 0.4992], ["Ho", 0.5977, 0.9869, 0.421], ["Ho", 0.9905, 0.5033, 0.2648], ["O", 0.7803, 0.4798, 0.2927], ["O", 0.5419, 0.1626, 0.332], ["Zn", 0.2621, 0.899, 0.358], ["O", 0.4066, 0.474, 0.435], ["O", 0.9932, 0.4615, 0.7613], ["O", 0.0769, 0.4996, 0.6124], ["O", 0.7642, 0.2106, 0.4134], ["Ho", 0.7405, 0.1766, 0.685], ["Zn", 0.0768, 0.0875, 0.6129], ["O", 0.9466, 0.3786, 0.339], ["O", 0.7957, 0.0712, 0.8153], ["O", 0.6618, 0.5046, 0.5204], ["Ho", 0.3822, 0.0337, 0.6398], ["O", 0.1932, 0.9417, 0.5052], ["O", 0.0813, 0.381, 0.2401], ["O", 0.1415, 0.7752, 0.6168], ["Ho", 0.2942, 0.3971, 0.7857], ["O", 0.0268, 0.1216, 0.3203], ["O", 0.2599, 0.1394, 0.4131], ["O", 0.1518, 0.7634, 0.8255], ["O", 0.0053, 0.0252, 0.6836], ["Zn", 0.75, 0.6288, 0.2941], ["Ho", 0.5972, 0.9823, 0.5639], ["Ho", 0.323, 0.8837, 0.7779], ["Zn", 0.7458, 0.924, 0.7694], ["O", 0.5333, 0.6195, 0.8577], ["Ho", 0.6706, 0.3302, 0.5665], ["O", 0.6916, 0.7362, 0.2584], ["Ho", 0.1948, 0.3415, 0.2959], ["O", 0.5419, 0.1325, 0.2272], ["O", 0.8947, 0.7744, 0.5498], ["Ho", 0.5067, 0.7599, 0.6949], ["O", 0.9721, 0.2901, 0.8704], ["O", 0.4604, 0.0891, 0.8087], ["Ho", 0.7387, 0.3604, 0.3666], ["Ho", 0.972, 0.7841, 0.8165], ["O", 0.1344, 0.022, 0.8015], ["O", 0.189, 0.5978, 0.4285], ["Ho", 0.2816, 0.6898, 0.5862], ["O", 0.3383, 0.5583, 0.3219], ["Zn", 0.6932, 0.3647, 0.2289], ["O", 0.0665, 0.2401, 0.7806], ["O", 0.1793, 0.2871, 0.5985], ["O", 0.4607, 0.8901, 0.6345], ["Zn", 0.3239, 0.7252, 0.3215], ["O", 0.9277, 0.9047, 0.8735], ["Ho", 0.011, 0.1175, 0.8484], ["Zn", 0.6269, 0.0718, 0.8084], ["O", 0.9219, 0.801, 0.3185], ["Zn", 0.9098, 0.2347, 0.2216], ["O", 0.4093, 0.8375, 0.5233], ["O", 0.9559, 0.274, 0.6747], ["Zn", 0.9176, 0.2829, 0.7975], ["Zn", 0.0905, 0.8708, 0.5661], ["O", 0.727, 0.2518, 0.7658], ["Ho", 0.8727, 0.6031, 0.4877], ["Ho", 0.9787, 0.2797, 0.5855], ["Ho", 0.9341, 0.1944, 0.3799], ["Ho", 0.6084, 0.03, 0.2859], ["O", 0.2319, 0.2159, 0.2347], ["Zn", 0.6152, 0.4124, 0.6679], ["O", 0.0796, 0.6485, 0.5208], ["O", 0.4935, 0.4161, 0.617], ["Zn", 0.0783, 0.8131, 0.2847], ["Ho", 0.8372, 0.9361, 0.2913], ["O", 0.7022, 0.7443, 0.6607], ["Ho", 0.2001, 0.2765, 0.4627], ["O", 0.241, 0.7019, 0.7238], ["O", 0.3648, 0.2613, 0.5082], ["Zn", 0.4724, 0.4271, 0.3704], ["O", 0.8995, 0.0402, 0.585], ["Zn", 0.0483, 0.554, 0.3791], ["O", 0.8883, 0.5552, 0.4059], ["O", 0.0369, 0.7014, 0.2257], ["Ho", 0.6872, 0.6423, 0.5858], ["Ho", 0.3946, 0.1833, 0.2681], ["Zn", 0.5266, 0.6802, 0.294], ["O", 0.2589, 0.5479, 0.8216], ["O", 0.6114, 0.6053, 0.3487], ["O", 0.4543, 0.3311, 0.7868], ["O", 0.7888, 0.0622, 0.2428], ["O", 0.3039, 0.5605, 0.5276], ["O", 0.4973, 0.1188, 0.5656], ["Zn", 0.109, 0.9812, 0.7286], ["O", 0.2422, 0.2499, 0.8602], ["Zn", 0.0566, 0.201, 0.709], ["O", 0.1504, 0.3323, 0.3882], ["O", 0.7796, 0.7806, 0.7757], ["O", 0.478, 0.6005, 0.7525], ["Zn", 0.5176, 0.4158, 0.4736], ["O", 0.117, 0.8369, 0.409], ["O", 0.1349, 0.6829, 0.3192], ["Zn", 0.3356, 0.4318, 0.6412], ["Zn", 0.4431, 0.6907, 0.813], ["O", 0.3506, 0.6049, 0.6465], ["O", 0.2277, 0.9917, 0.3048], ["O", 0.5127, 0.8672, 0.7804], ["O", 0.4808, 0.8227, 0.2801], ["O", 0.711, 0.5095, 0.7255], ["Zn", 0.8187, 0.94, 0.649], ["Zn", 0.1751, 0.1084, 0.3481], ["Zn", 0.9283, 0.74, 0.3858], ["O", 0.5725, 0.356, 0.412], ["O", 0.2352, 0.3693, 0.7051], ["Ho", 0.1331, 0.4891, 0.6923], ["O", 0.001, 0.0688, 0.4537], ["O", 0.3528, 0.2932, 0.324], ["O", 0.7352, 0.9995, 0.35], ["Zn", 0.8115, 0.7108, 0.7083], ["O", 0.6003, 0.8024, 0.4484], ["O", 0.8251, 0.7541, 0.4441], ["O", 0.7093, 0.9749, 0.6999], ["Zn", 0.4745, 0.6996, 0.503], ["O", 0.9947, 0.7729, 0.7288], ["O", 0.4472, 0.0426, 0.45], ["O", 0.8431, 0.3583, 0.2112], ["Ho", 0.8221, 0.9114, 0.5015], ["O", 0.8174, 0.5734, 0.8235], ["Zn", 0.1313, 0.5976, 0.8038], ["Zn", 0.6525, 0.6992, 0.41], ["O", 0.7879, 0.5135, 0.6153], ["O", 0.5336, 0.3705, 0.2222], ["Zn", 0.3226, 0.151, 0.8198], ["Zn", 0.3777, 0.0942, 0.5084], ["Zn", 0.3338, 0.2604, 0.5793], ["O", 0.3865, 0.8488, 0.3833], ["Zn", 0.4426, 0.164, 0.3989], ["Ho", 0.6298, 0.5621, 0.7961], ["O", 0.8292, 0.3935, 0.5139], ["Zn", 0.977, 0.5898, 0.5949], ["H", 0.5423, 0.116, 0.191], ["H", 0.2057, 0.2155, 0.1998], ["H", 0.0066, 0.7218, 0.1946], ["H", 0.543, 0.4586, 0.22], ["H", 0.5163, 0.6188, 0.8938], ["H", 0.0477, 0.3759, 0.8799], ["H", 0.2864, 0.2926, 0.8919], ["H", 0.847, 0.8586, 0.8938]]}, "structure_after_r2scan": {"lattice_angstrom": [[11.46, 0.0, 0.0], [-5.73, 9.924, 0.0], [0.0, 0.0, 26.147]], "sites_fractional": [["Mo", 0.0703, 0.6756, 0.0441], ["Se", 0.7375, 0.342, 0.98], ["Se", 0.7354, 0.3425, 0.1069], ["Mo", 0.237, 0.0089, 0.0444], ["Se", 0.904, 0.6766, 0.9802], ["Se", 0.9023, 0.6749, 0.1071], ["Mo", 0.07, 0.1759, 0.0454], ["Se", 0.7366, 0.8431, 0.981], ["Se", 0.7367, 0.8412, 0.1085], ["Mo", 0.2363, 0.5098, 0.0446], ["Se", 0.9029, 0.1743, 0.9816], ["Se", 0.9038, 0.1771, 0.1092], ["Mo", 0.403, 0.8418, 0.0442], ["Se", 0.0698, 0.5088, 0.9805], ["Se", 0.0694, 0.5094, 0.1084], ["Mo", 0.4033, 0.3422, 0.0445], ["Se", 0.0709, 0.0107, 0.9812], ["Se", 0.07, 0.008, 0.1083], ["Mo", 0.5698, 0.6758, 0.0443], ["Se", 0.2357, 0.3426, 0.9816], ["Se", 0.2376, 0.3437, 0.1083], ["Mo", 0.7372, 0.0087, 0.0453], ["Se", 0.4027, 0.6753, 0.9805], ["Se", 0.4034, 0.6759, 0.1082], ["Mo", 0.5699, 0.1757, 0.0437], ["Se", 0.2369, 0.8424, 0.9805], ["Se", 0.2368, 0.8419, 0.108], ["Mo", 0.7362, 0.5087, 0.0434], ["Se", 0.4028, 0.1755, 0.9804], ["Se", 0.4036, 0.1755, 0.1079], ["Mo", 0.9032, 0.8428, 0.0441], ["Se", 0.5691, 0.5084, 0.9805], ["Se", 0.5706, 0.5094, 0.1076], ["Mo", 0.9036, 0.3425, 0.0445], ["Se", 0.5712, 0.0083, 0.9808], ["Se", 0.5692, 0.0088, 0.1076], ["Zn", 0.1306, 0.9731, 0.4495], ["Zn", 0.8558, 0.2413, 0.4819], ["Zn", 0.1441, 0.5057, 0.4963], ["Ho", 0.2832, 0.8072, 0.4622], ["O", 0.6535, 0.7864, 0.5548], ["Zn", 0.5664, 0.2402, 0.7548], ["Zn", 0.8499, 0.4616, 0.7688], ["O", 0.2531, 0.0636, 0.6034], ["O", 0.2926, 0.9653, 0.7123], ["O", 0.7739, 0.1934, 0.6002], ["O", 0.5787, 0.2123, 0.679], ["Zn", 0.3065, 0.5196, 0.3967], ["Zn", 0.1572, 0.7678, 0.6897], ["O", 0.7483, 0.0454, 0.4955], ["O", 0.0515, 0.3099, 0.4998], ["Ho", 0.6177, 0.9836, 0.4219], ["Ho", 0.0049, 0.4985, 0.2648], ["O", 0.7979, 0.4753, 0.2925], ["O", 0.5595, 0.162, 0.3313], ["Zn", 0.2798, 0.8965, 0.3582], ["O", 0.4186, 0.4651, 0.4347], ["O", 0.015, 0.4556, 0.7611], ["O", 0.0978, 0.4942, 0.6112], ["O", 0.7805, 0.2072, 0.4127], ["Ho", 0.7626, 0.1733, 0.6837], ["Zn", 0.0978, 0.0801, 0.611], ["O", 0.9592, 0.3773, 0.3383], ["O", 0.82, 0.0685, 0.8148], ["O", 0.6805, 0.4981, 0.5206], ["Ho", 0.4057, 0.0335, 0.6396], ["O", 0.218, 0.9343, 0.5062], ["O", 0.0938, 0.3742, 0.2419], ["O", 0.1608, 0.7681, 0.6169], ["Ho", 0.315, 0.3935, 0.7833], ["O", 0.0415, 0.117, 0.3187], ["O", 0.274, 0.1317, 0.4119], ["O", 0.1709, 0.7592, 0.8241], ["O", 0.0263, 0.0206, 0.6824], ["Zn", 0.7665, 0.6247, 0.2949], ["Ho", 0.6178, 0.9799, 0.5638], ["Ho", 0.3424, 0.8805, 0.7777], ["Zn", 0.7688, 0.922, 0.7678], ["O", 0.5677, 0.6312, 0.8575], ["Ho", 0.6944, 0.3266, 0.5652], ["O", 0.7086, 0.7331, 0.2585], ["Ho", 0.2129, 0.3368, 0.2957], ["O", 0.5598, 0.1298, 0.2279], ["O", 0.9115, 0.7664, 0.5499], ["Ho", 0.5255, 0.7571, 0.6946], ["O", 0.0131, 0.2887, 0.8697], ["O", 0.4806, 0.087, 0.8072], ["Ho", 0.753, 0.3577, 0.3669], ["Ho", 0.9909, 0.7788, 0.8152], ["O", 0.1548, 0.0166, 0.8017], ["O", 0.2044, 0.5941, 0.4279], ["Ho", 0.3026, 0.6905, 0.5862], ["O", 0.3526, 0.5517, 0.3218], ["Zn", 0.7103, 0.3587, 0.229], ["O", 0.0903, 0.2328, 0.7784], ["O", 0.1982, 0.2822, 0.5993], ["O", 0.4797, 0.8875, 0.6341], ["Zn", 0.3394, 0.7196, 0.3213], ["O", 0.9359, 0.8942, 0.8711], ["Ho", 0.0355, 0.1093, 0.8452], ["Zn", 0.6488, 0.0677, 0.8052], ["O", 0.9379, 0.7995, 0.3191], ["Zn", 0.921, 0.2305, 0.2208], ["O", 0.431, 0.838, 0.5235], ["O", 0.9764, 0.2725, 0.6741], ["Zn", 0.9429, 0.2776, 0.7972], ["Zn", 0.1087, 0.8592, 0.5651], ["O", 0.7488, 0.2466, 0.7647], ["Ho", 0.8901, 0.5982, 0.4875], ["Ho", 0.0008, 0.2746, 0.5851], ["Ho", 0.9474, 0.1994, 0.3742], ["Ho", 0.6194, 0.0236, 0.2876], ["O", 0.2545, 0.2189, 0.2342], ["Zn", 0.6383, 0.4093, 0.6663], ["O", 0.0967, 0.6455, 0.5205], ["O", 0.5143, 0.4158, 0.6164], ["Zn", 0.0925, 0.8073, 0.2845], ["Ho", 0.8497, 0.9329, 0.2926], ["O", 0.7204, 0.7387, 0.6603], ["Ho", 0.2132, 0.2658, 0.4615], ["O", 0.2617, 0.697, 0.725], ["O", 0.3792, 0.2547, 0.5073], ["Zn", 0.4874, 0.422, 0.3704], ["O", 0.9203, 0.0361, 0.5847], ["Zn", 0.0641, 0.5567, 0.3792], ["O", 0.9015, 0.5512, 0.4059], ["O", 0.0498, 0.6951, 0.2248], ["Ho", 0.7062, 0.6376, 0.5852], ["Ho", 0.4108, 0.1791, 0.2683], ["Zn", 0.5421, 0.6751, 0.2942], ["O", 0.282, 0.5417, 0.8226], ["O", 0.6271, 0.6014, 0.3489], ["O", 0.476, 0.3312, 0.7857], ["O", 0.7999, 0.0593, 0.2451], ["O", 0.3224, 0.5634, 0.5279], ["O", 0.5207, 0.117, 0.5658], ["Zn", 0.1289, 0.9763, 0.7279], ["O", 0.2647, 0.2446, 0.8591], ["Zn", 0.0788, 0.1981, 0.7062], ["O", 0.1626, 0.3238, 0.3873], ["O", 0.7989, 0.7758, 0.7745], ["O", 0.4976, 0.5969, 0.752], ["Zn", 0.5331, 0.4122, 0.4743], ["O", 0.1357, 0.8296, 0.4096], ["O", 0.1503, 0.6781, 0.318], ["Zn", 0.3576, 0.4323, 0.6401], ["Zn", 0.4653, 0.6877, 0.8123], ["O", 0.3689, 0.6046, 0.6466], ["O", 0.2442, 0.9864, 0.3038], ["O", 0.5318, 0.8648, 0.7792], ["O", 0.4955, 0.8168, 0.279], ["O", 0.7314, 0.5051, 0.7251], ["Zn", 0.8382, 0.9343, 0.6481], ["Zn", 0.1882, 0.1015, 0.3473], ["Zn", 0.9461, 0.7402, 0.3867], ["O", 0.5883, 0.3521, 0.412], ["O", 0.2556, 0.371, 0.7041], ["Ho", 0.1526, 0.4867, 0.6907], ["O", 0.0253, 0.0599, 0.4607], ["O", 0.3681, 0.287, 0.324], ["O", 0.7493, 0.9971, 0.3497], ["Zn", 0.8314, 0.7066, 0.7073], ["O", 0.6205, 0.8006, 0.4488], ["O", 0.8425, 0.7497, 0.4455], ["O", 0.7288, 0.9716, 0.6987], ["Zn", 0.4948, 0.6991, 0.5036], ["O", 0.0145, 0.7684, 0.7287], ["O", 0.4664, 0.0383, 0.4495], ["O", 0.8623, 0.3591, 0.2074], ["Ho", 0.8418, 0.9074, 0.5023], ["O", 0.8364, 0.5701, 0.8223], ["Zn", 0.1567, 0.595, 0.8022], ["Zn", 0.6705, 0.6943, 0.4109], ["O", 0.8066, 0.5068, 0.6146], ["O", 0.5512, 0.366, 0.2226], ["Zn", 0.3458, 0.1496, 0.8187], ["Zn", 0.3997, 0.0912, 0.5089], ["Zn", 0.3534, 0.2571, 0.5787], ["O", 0.406, 0.8469, 0.3826], ["Zn", 0.459, 0.1595, 0.3988], ["Ho", 0.6503, 0.5594, 0.7949], ["O", 0.8504, 0.3907, 0.5125], ["Zn", 0.9963, 0.5827, 0.5937], ["H", 0.5617, 0.1072, 0.1925], ["H", 0.2246, 0.2189, 0.1999], ["H", 0.9972, 0.704, 0.198], ["H", 0.5598, 0.4537, 0.2204], ["H", 0.5438, 0.6201, 0.8931], ["H", 0.0958, 0.3745, 0.8726], ["H", 0.3082, 0.296, 0.8894], ["H", 0.8415, 0.8465, 0.88]]}, "definitions": "The barrier for holes is the channel's valence edge less the insulator's, and that for electrons is the insulator's conduction edge less the channel's. By our own rule, the glass's valence edge passes over one filled level for every 20 anions, which in oxides usually puts it 0.2 to 0.7 eV under the highest, and with nitrogen can put it further. Its conduction edge passes over up to as many empty levels that are spread over fewer than ten atoms.", "run_times": ["r²SCAN and HSE06 on the channel in our DFT code, 2 runs (3 to 12 atoms): 10 to 58 s each on 16 vCPUs (AMD EPYC).", "melt, quench and vibrations of the glass with PET-MAD, 6 runs (121 atoms): 2,553 to 4,402 s each on 4 vCPUs (AMD EPYC).", "r²SCAN relaxation of the glass in our DFT code, 6 runs (121 atoms): 184 to 1,174 s each on 16 vCPUs (AMD EPYC, Intel Xeon).", "levels of the glass in our DFT code, once with HSE06 and twice with dielectric-dependent PBE0, 6 runs (121 atoms): 358 to 782 s each on 16 vCPUs (AMD EPYC, Intel Xeon).", "melt and quench of the film with PET-MAD, 16 runs (155 atoms): 1,091 to 3,408 s each on 4 vCPUs (AMD EPYC, Intel Xeon).", "relaxation of the sheet on the film with PET-MAD and D3, 16 runs (191 atoms): 357 to 1,257 s each on 4 vCPUs (AMD EPYC).", "r²SCAN+rVV10 relaxation of the stack in our DFT code, 15 runs (191 atoms): 108 to 207 s each on 16 vCPUs (AMD EPYC, Intel Xeon).", "r²SCAN+rVV10 relaxation of the stack in our DFT code, with no result as it stopped with an error, 2 runs: 289 to 311 s each on 16 vCPUs (AMD EPYC)."]}